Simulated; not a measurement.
{"material": "amorphous SiO₂/largely crystalline HfO₂ with an oxide layer of 50% Eu and 50% Rb", "family": "dipole layers between amorphous silica and largely crystalline hafnia", "design": {"dopant": "Eu", "codopant": "Rb", "share": 50}, "added_cations_1e14_per_cm2": {"Eu": 3.63, "Rb": 3.63}, "method": "Learned potentials made this structure. NEP89 quenched the two films, and PET-MAD relaxed them, and then, with every mass set to 25 u, melted the middle of the stack at 5000 K, held it at 3200 K for 4.5 ps, cooled it to 1400 K in 9 ps and then to 100 K, and relaxed it. r²SCAN in VASP at 420 eV (PAW, Γ point, dipole correction) then relaxed it for up to 12 steps, towards 0.12 eV/Å. Atoms tagged 0 stayed where the potentials put them, and those tagged 2 moved as one body. A threshold shift is the vacuum step of a blank, which is the same stack with a layer of HfO₂, less this stack's. The learned potential is poor for open 4f shells, so it melted Y in place of Eu, and only the DFT relaxation tells the two apart. There Eu is trivalent, with its 4f electrons held in the core, so their levels are left out of the gap. Our DFT code has no PAW file of Eu, Gd or Yb with 4f in the core, so VASP calculated these cells. The undoped ones are our DFT code's.", "check_against_measurements": "This method missed its check: for six elements, differences between mean shifts were 0.32 V off, where 0.25 was allowed and predicting no change gives 0.44. That supports a large change's direction, and not its size. The other quantities are unchecked. No measured shift was compared for Eu. No measured shift was compared for Rb.", "limits": "There is no silicon channel, gate metal or fixed charge, and the layer was put at the interface by hand. The potentials have no explicit long-range electrostatics. PET-MAD's energies favour large dipoles more than r²SCAN's do, so it probably exaggerates differences between layers. The slab's free faces can set its gap. The melt's height is fixed by an assumed volume for each oxide, which the added thickness mostly repeats.", "note": "This is one small glass. Its step scatters from glass to glass by 0.6 to 1.2 V, depending on the layer, so only the mean of many is a prediction. A state's shares are of its weight inside VASP's PAW spheres, and another division would give other shares.", "zero_of_the_shifts": "The blank only adds HfO₂ to HfO₂, which should shift nothing, yet its vacuum step lies 0.26 ± 0.05 V from that of the stack with no layer, for an unknown cause. So the zero of these shifts is unsure by about that much, and those from the blank were mostly more negative than the measured ones.", "threshold_shift_of_all_cells_V": {"mean": -1.35, "standard_error": 0.097, "cells": 124, "mean_from_the_stack_with_no_layer": -1.085}, "r2SCAN": {"vacuum_step_hafnia_less_silica_eV": -0.944, "slab_gap_eV": 3.795, "highest_filled_state_shares": {"O": 0.83, "Si": 0.0, "Hf": 0.02, "Eu": 0.13, "Rb": 0.01}, "lowest_empty_state_shares": {"O": 0.14, "Si": 0.0, "Hf": 0.82, "Eu": 0.04, "Rb": 0.0}, "threshold_shift_V": -0.601, "largest_force_left_eV_per_angstrom": 0.062, "dopants": {"Eu": {"effective_coordination_number": 5.37, "oxygen_bond_angstrom": 2.296, "share_of_its_oxygens_on_Si": 0.24, "share_of_its_oxygens_on_Hf": 0.71}, "Rb": {"effective_coordination_number": 6.13, "oxygen_bond_angstrom": 2.882, "share_of_its_oxygens_on_Si": 0.65, "share_of_its_oxygens_on_Hf": 0.45}}, "Si_O_Si_bridges": 44, "oxygens_on_one_Si": 8, "O_O_bonds": 0}, "structure_from_the_learned_potentials": {"cell_angstrom": [10.5, 10.5, 29.0], "elements": "O Si Si Si O O O Si O O O O O O O Si O O Si Si O O Si O O Si O O Si O Si O Si O Si O O O Si O O O O O Si Si O O O Si O O O O Si O O Si O O O O O Si O Si O Si Si Si O O O O O Hf O Hf O O Hf Hf Hf Hf Hf O O O Hf O O O O Hf O Hf O O O O O O O O O O O O O Hf O Hf Hf O Hf Hf O O O O Hf Hf O O O Hf O O Hf O Hf Hf Hf O O O Hf O O O O Hf O O Eu Eu O O O Rb Eu O Rb O O Rb O Eu O Rb", "tags": "1110101001101010110001001000111010000111111011110110101010000101001110101111211111112121212222212212122212221221222111112111222111222211221221211111111111111111", "positions_angstrom": [[0.127, 9.249, 13.295], [6.141, 9.379, 10.257], [0.498, 9.416, 11.699], [6.634, 8.382, 7.324], [5.958, 4.708, 13.836], [3.826, 2.789, 8.639], [7.163, 8.678, 11.335], [9.465, 2.589, 8.092], [0.504, 2.255, 7.628], [8.264, 0.06, 13.511], [10.439, 8.237, 10.733], [0.215, 10.23, 7.586], [4.585, 8.89, 10.426], [9.564, 5.928, 5.905], [6.11, 0.438, 10.766], [0.152, 10.073, 5.95], [0.314, 3.041, 11.609], [7.063, 4.212, 11.372], [8.408, 1.641, 5.655], [4.251, 2.934, 7.1], [5.741, 6.997, 7.326], [4.17, 10.305, 12.558], [5.97, 5.375, 7.247], [7.142, 5.053, 6.184], [6.052, 6.504, 10.664], [5.689, 0.572, 5.918], [8.088, 7.968, 6.781], [10.138, 7.206, 8.215], [0.042, 1.737, 10.674], [6.262, 5.215, 17.867], [6.099, 4.94, 10.27], [8.391, 1.663, 7.29], [3.71, 3.199, 10.181], [6.766, 9.087, 8.767], [2.854, 0.858, 5.963], [1.548, 0.157, 5.291], [4.211, 0.313, 5.248], [1.306, 1.143, 9.785], [10.072, 6.916, 9.83], [7.76, 6.354, 12.684], [4.585, 4.491, 10.541], [10.375, 1.257, 14.448], [2.205, 3.725, 10.208], [4.683, 4.481, 6.8], [9.71, 10.308, 14.216], [3.652, 8.931, 11.792], [3.825, 7.686, 12.747], [9.358, 2.193, 9.657], [3.076, 2.492, 6.038], [7.309, 4.745, 12.955], [0.386, 5.615, 10.414], [6.43, 4.784, 8.683], [8.517, 6.669, 10.162], [9.149, 4.119, 7.696], [7.427, 7.091, 11.28], [2.651, 0.53, 7.573], [2.092, 9.338, 11.479], [9.586, 7.378, 6.682], [9.504, 0.503, 5.257], [8.792, 3.213, 5.257], [6.974, 1.133, 5.067], [4.184, 2.118, 11.344], [6.045, 9.573, 6.412], [5.169, 0.96, 11.991], [5.433, 1.809, 6.954], [8.686, 4.574, 6.202], [10.251, 0.362, 11.473], [7.049, 0.575, 14.465], [1.193, 4.43, 11.244], [1.196, 0.878, 8.207], [5.972, 1.301, 13.388], [10.424, 8.464, 5.784], [6.302, 2.615, 18.283], [3.848, 4.077, 15.345], [1.031, 2.816, 20.181], [7.935, 8.742, 16.693], [10.046, 1.396, 22.118], [3.04, 4.349, 19.842], [4.858, 7.948, 20.268], [4.894, 5.317, 20.127], [4.436, 1.615, 18.429], [10.172, 4.54, 19.916], [8.412, 5.686, 17.544], [6.549, 9.161, 19.709], [6.546, 5.175, 23.507], [1.373, 5.398, 20.287], [4.798, 9.127, 23.871], [4.671, 2.797, 20.237], [4.798, 7.759, 22.401], [2.599, 0.31, 18.563], [3.042, 3.924, 21.921], [6.546, 6.642, 22.112], [10.05, 3.924, 21.924], [10.046, 5.173, 23.509], [3.044, 1.395, 22.116], [9.962, 8.95, 19.667], [4.794, 3.877, 23.871], [1.299, 9.123, 23.873], [8.234, 3.918, 16.617], [10.045, 6.643, 22.116], [3.598, 8.19, 18.06], [1.298, 3.876, 23.883], [1.296, 1.066, 23.933], [8.296, 1.07, 23.932], [6.439, 7.947, 18.087], [8.293, 6.321, 23.93], [6.553, 3.922, 21.924], [4.797, 1.068, 23.925], [2.498, 6.459, 15.245], [4.797, 2.508, 22.4], [6.554, 9.172, 21.918], [1.105, 1.655, 18.568], [1.296, 7.758, 22.398], [1.295, 6.32, 23.93], [8.297, 7.76, 22.399], [9.488, 2.987, 15.197], [2.786, 2.957, 18.256], [1.336, 8.368, 20.1], [0.565, 4.034, 15.14], [4.972, 10.461, 19.538], [10.046, 10.42, 23.504], [3.207, 9.19, 19.664], [8.062, 6.904, 16.014], [8.524, 3.975, 13.677], [3.048, 6.644, 22.116], [6.549, 10.423, 23.503], [10.048, 9.172, 21.917], [10.304, 2.17, 17.19], [6.534, 4.049, 19.744], [4.699, 1.566, 16.529], [1.296, 2.511, 22.407], [8.298, 2.512, 22.405], [3.046, 10.42, 23.502], [8.302, 3.878, 23.882], [8.335, 2.797, 20.12], [8.237, 8.201, 20.376], [3.045, 5.172, 23.508], [6.55, 1.394, 22.113], [9.423, 7.952, 18.026], [4.798, 6.32, 23.933], [8.3, 9.126, 23.874], [4.874, 6.63, 18.565], [3.046, 9.172, 21.916], [8.24, 5.336, 19.621], [8.332, 1.717, 18.137], [3.704, 5.677, 13.696], [3.227, 5.559, 18.217], [1.953, 4.956, 12.529], [7.698, 10.166, 18.375], [1.229, 8.287, 16.673], [5.85, 3.434, 15.945], [7.531, 1.768, 15.47], [2.382, 2.142, 13.785], [10.317, 5.041, 17.979], [9.483, 9.553, 15.635], [4.069, 9.327, 15.387], [10.215, 0.341, 19.191], [2.135, 4.748, 16.458], [6.661, 9.792, 15.392], [10.316, 6.418, 13.89]]}, "structure_after_r2SCAN": {"cell_angstrom": [10.5, 10.5, 29.0], "elements": "O Si Si Si O O O Si O O O O O O O Si O O Si Si O O Si O O Si O O Si O Si O Si O Si O O O Si O O O O O Si Si O O O Si O O O O Si O O Si O O O O O Si O Si O Si Si Si O O O O O Hf O Hf O O Hf Hf Hf Hf Hf O O O Hf O O O O Hf O Hf O O O O O O O O O O O O O Hf O Hf Hf O Hf Hf O O O O Hf Hf O O O Hf O O Hf O Hf Hf Hf O O O Hf O O O O Hf O O Eu Eu O O O Rb Eu O Rb O O Rb O Eu O Rb", "tags": "1110101001101010110001001000111010000111111011110110101010000101001110101111211111112121212222212212122212221221222111112111222111222211221221211111111111111111", "positions_angstrom": [[0.004, 9.314, 13.264], [6.047, 9.487, 10.185], [0.39, 9.399, 11.664], [6.634, 8.382, 7.324], [5.798, 4.826, 13.709], [3.826, 2.789, 8.639], [6.986, 8.767, 11.324], [9.465, 2.589, 8.092], [0.504, 2.255, 7.628], [8.104, 0.15, 13.343], [10.367, 8.136, 10.794], [0.215, 10.23, 7.586], [4.471, 9.032, 10.27], [9.564, 5.928, 5.905], [6.003, 0.563, 10.649], [0.152, 10.073, 5.95], [0.275, 2.982, 11.601], [6.851, 4.252, 11.291], [8.408, 1.641, 5.655], [4.251, 2.934, 7.1], [5.741, 6.997, 7.326], [4.052, 10.447, 12.401], [5.97, 5.375, 7.247], [7.142, 5.053, 6.184], [5.9, 6.591, 10.57], [5.689, 0.572, 5.918], [8.088, 7.968, 6.781], [10.138, 7.206, 8.215], [-0.019, 1.7, 10.651], [5.912, 5.425, 17.61], [5.935, 5.021, 10.204], [8.391, 1.663, 7.29], [3.563, 3.312, 10.113], [6.766, 9.087, 8.767], [2.854, 0.858, 5.963], [1.548, 0.157, 5.291], [4.211, 0.313, 5.248], [1.278, 1.139, 9.787], [9.936, 6.901, 9.805], [7.623, 6.405, 12.555], [4.384, 4.657, 10.411], [10.203, 1.349, 14.288], [2.036, 3.775, 10.049], [4.683, 4.481, 6.8], [9.531, 10.4, 14.1], [3.56, 9.062, 11.65], [3.798, 7.835, 12.599], [9.321, 2.211, 9.646], [3.076, 2.492, 6.038], [7.14, 4.818, 12.831], [0.109, 5.522, 10.362], [6.43, 4.784, 8.683], [8.348, 6.81, 10.04], [9.149, 4.119, 7.696], [7.269, 7.189, 11.185], [2.651, 0.53, 7.573], [1.976, 9.392, 11.402], [9.586, 7.378, 6.682], [9.504, 0.503, 5.257], [8.792, 3.213, 5.257], [6.974, 1.133, 5.067], [4.064, 2.284, 11.293], [6.045, 9.573, 6.412], [5.054, 1.107, 11.863], [5.433, 1.809, 6.954], [8.686, 4.574, 6.202], [10.11, 0.3, 11.352], [6.879, 0.662, 14.291], [1.03, 4.408, 11.146], [1.196, 0.878, 8.207], [5.843, 1.473, 13.252], [10.424, 8.464, 5.784], [5.912, 2.82, 18.044], [3.599, 4.157, 15.101], [0.652, 3.118, 19.913], [7.621, 8.885, 16.495], [9.623, 1.696, 21.832], [2.677, 4.6, 19.58], [4.457, 8.181, 19.994], [4.522, 5.56, 19.852], [4.074, 1.814, 18.19], [9.842, 4.844, 19.66], [8.055, 5.833, 17.276], [6.146, 9.374, 19.442], [6.123, 5.475, 23.221], [1.022, 5.694, 20.013], [4.374, 9.427, 23.586], [4.271, 3.05, 19.976], [4.374, 8.059, 22.115], [2.235, 0.55, 18.354], [2.618, 4.224, 21.635], [6.122, 6.942, 21.826], [9.626, 4.224, 21.638], [9.622, 5.473, 23.224], [2.62, 1.695, 21.83], [9.536, 9.233, 19.416], [4.37, 4.178, 23.586], [0.875, 9.423, 23.587], [7.957, 4.058, 16.378], [9.622, 6.943, 21.831], [3.225, 8.423, 17.813], [0.875, 4.177, 23.598], [0.872, 1.366, 23.648], [7.872, 1.37, 23.646], [6.05, 8.169, 17.807], [7.869, 6.621, 23.645], [6.13, 4.222, 21.638], [4.374, 1.368, 23.64], [2.326, 6.619, 14.998], [4.373, 2.809, 22.114], [6.13, 9.472, 21.632], [0.776, 1.896, 18.353], [0.872, 8.058, 22.112], [0.871, 6.62, 23.645], [7.873, 8.06, 22.113], [9.293, 3.068, 15.014], [2.45, 3.173, 18.014], [0.916, 8.661, 19.821], [0.31, 4.156, 14.825], [4.596, 10.679, 19.281], [9.623, 10.72, 23.218], [2.812, 9.419, 19.401], [7.755, 7.074, 15.773], [8.328, 3.991, 13.495], [2.624, 6.944, 21.83], [6.125, 10.724, 23.217], [9.625, 9.473, 21.631], [10.051, 2.388, 16.929], [6.158, 4.28, 19.48], [4.345, 1.65, 16.305], [0.872, 2.811, 22.122], [7.875, 2.813, 22.119], [2.622, 10.72, 23.217], [7.878, 4.178, 23.596], [7.87, 3.016, 19.91], [7.824, 8.447, 20.116], [2.622, 5.472, 23.222], [6.126, 1.694, 21.827], [9.051, 8.123, 17.843], [4.374, 6.62, 23.648], [7.876, 9.427, 23.588], [4.503, 6.855, 18.3], [2.622, 9.472, 21.63], [7.874, 5.537, 19.344], [8.012, 1.915, 17.896], [3.59, 5.784, 13.461], [2.85, 5.808, 17.978], [1.818, 5.015, 12.367], [7.394, 10.317, 18.17], [0.869, 8.228, 16.532], [5.614, 3.518, 15.713], [7.377, 1.803, 15.351], [2.274, 2.118, 13.76], [9.972, 5.26, 17.714], [9.222, 9.705, 15.528], [3.777, 9.37, 15.189], [9.861, 0.624, 18.958], [1.867, 4.86, 16.188], [6.387, 9.885, 15.153], [10.155, 6.499, 13.659]]}, "run_times": ["melt and quench of 2 cells with the learned potential PET-MAD, 64 runs (160 atoms): 1,997 to 6,272 s each on 4 vCPUs (AMD EPYC, Intel Xeon).", "r²SCAN relaxation in VASP, 124 runs (160 atoms): 859 to 5,820 s each on 16 vCPUs (AMD EPYC, Intel Xeon).", "HSE06 single point in VASP, 4 runs (160 atoms): 1,174 to 1,704 s each on 16 vCPUs (AMD EPYC).", "r²SCAN relaxation in VASP, with no result as it passed its time limit: 24,004 s on 16 vCPUs (AMD EPYC)."]}